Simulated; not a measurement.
{"formula": "ScTaS4", "space_group": "P2/m", "property": "large polarons", "method": {"name": "r²SCAN+rVV10, by Fröhlich's model and Feynman's solution of it, from the band masses, the Born charges and the vibrations at Γ, with the response to a field in r²SCAN", "program": "dft", "known_error": "In our tests on six simple semiconductors and halides, the electrons' coupling lay within 20% of the value that follows from measurements in five (listed by Devreese, arXiv:cond-mat/0004497) and was half of it in CuCl (whose measured phonon we took from memory), and holes, edges of d or f bands and compounds of Pb, Bi or Po weren't tested."}, "notes": ["The values leave out spin–orbit coupling."], "caution": "Some of these results are doubtful; see the notes after them.", "structure": {"cell": {"a": 6.214, "b": 3.538, "c": 5.781, "beta": 90.02}, "sites": [["Sc", "1a", 0, 0, 0], ["Ta", "1e", 0.5, 0.5, 0], ["S", "2m", 0.3451, 0, 0.2476], ["S", "2n", 0.1837, 0.5, 0.755]], "relaxed_in": "r²SCAN+rVV10", "starting_structure": "a calculated one from the Alexandria database"}, "values": {"electron_frohlich_coupling": null, "electron_polaron_binding_meV": null, "electron_polaron_mass_m_e": null, "hole_frohlich_coupling": null, "hole_polaron_binding_meV": null, "hole_polaron_mass_m_e": null, "mean_longitudinal_polar_phonon_meV": null}, "ground_state": {"method": "r²SCAN+rVV10", "program": "dft", "energy_above_hull_meV_per_atom": 18, "magnetic_order": "none"}, "notes_on_the_results": {"notes": ["A vibration at Γ is imaginary, at 116i cm⁻¹, so the crystal would distort. That vibration's kinetic energy is 50% S and 44% Ta. The model can't be solved with that vibration. ε∞, which doesn't depend on the vibrations, is 10.93.", "The remaining notes are on the crystal's structure and ground state.", "In r²SCAN+rVV10, a gap as narrow as this crystal's is often half the real one, or less."]}, "run_times": {"this_property": ["r²SCAN+rVV10 finite-difference Γ-point phonons with their ground state (6 atoms, 288 k-points): 58 s on 16 vCPUs (AMD EPYC).", "r²SCAN DFPT permittivity and Born charges with their ground state (6 atoms, 288 k-points, 1,728-point k-mesh for the density and further k-points of its own for the field's response): 47 s on 16 vCPUs (AMD EPYC).", "r²SCAN+rVV10 single point with band energies, 7 runs (6 atoms, 168 k-points): from 7 s (bands at 15 k-points) to 10 s (bands at 105 k-points) on 4 vCPUs (AMD EPYC), summing to 55 s.", "r²SCAN+rVV10 single point with band energies (6 atoms, 168 k-points, bands at 197 k-points): 7 s on 16 vCPUs (AMD EPYC).", "Together these used 34 vCPU-minutes."]}}